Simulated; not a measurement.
{"formula": "ZnMn2O4", "space_group": "I4_1/amd", "property": "lattice thermal conductivity", "of": {"temperature_K": 600}, "method": {"name": "the phonons' Boltzmann equation with three-phonon, four-phonon and isotope scattering but none by spins, and wave-like tunnelling between branches, on forces from r²SCAN+U", "program": "The DFT code, phono3py 4.13 and FourPhonon 1.3, with our own scripts for the force constants", "known_error": "In our test of r²SCAN near 300 K on 44 crystals that are bonded in three dimensions, it lay typically 13% above single crystals' measured values and 50% above polycrystals', and one in ten was off by a factor of 2. None of those was a metal or a magnet, or held hydrogen."}, "notes": ["The conductivity is a mean over directions, for the perfect lattice as it is at 0 K, whether or not that survives to this temperature.", "The force constants were fitted to the forces in 72 randomly displaced supercells, with Born charges found by perturbation theory with PBEsol+U, on the crystal as relaxed in that, with a U of 3.9 eV on Mn.", "The strongest bonds set the cubic forces' share, which says little of a loosely held atom.", "The carriers' medians are weighted by the heat that each mode carries, and that of the free path needn't be the product of the other two. These medians follow whichever modes still carry the heat, so more scattering can raise them.", "Branches are counted from the lowest at each wavevector.", "The phonons' mesh has 490 wavevectors, and a listed mode's share of the heat is that of all its equivalent wavevectors together. The modes nearest Γ also stand for the longer waves that the mesh misses, so their shares, and those of the lowest frequencies, depend on the mesh.", "Tunnelling between branches is in the conductivity, and is left out of the shares of the heat and of the medians.", "The grains' walls are taken to scatter every phonon. The values by axis within one grain have the bulk crystal's tunnelling.", "The heat capacity and the diffusivity too are the vibrations' alone.", "Wavevectors q are in the reciprocal axes of the conventional cell.", "The remaining notes are on the crystal's structure and ground state.", "In our tests on oxides, the gap in r²SCAN with a U missed measured ones by 0.5 eV on average, and was about as often too wide as too narrow.", "r²SCAN+U can choose the wrong magnetic order, or give one to a crystal that really has none."], "caution": "The crystal's structure or ground state is in some doubt; see the notes after the results.", "values": {"conductivity_W_per_m_K": 9.0, "conductivity_by_axis_W_per_m_K": {"a": 10, "b": 10, "c": 6.2}, "isotopically_pure_conductivity_W_per_m_K": 9.1, "conductivity_in_100_nm_grains_W_per_m_K": 5.9, "conductivity_by_axis_within_one_100_nm_grain_W_per_m_K": {"a": 7.0, "b": 7.0, "c": 3.6}, "frequency_below_which_heat_is_carried_in_100_nm_grains_cm-1": {"50%": 90, "90%": 347}, "percent_of_heat_by_the_lowest_three_branches_in_100_nm_grains": 70, "lattice_thermal_diffusivity_mm2_per_s": 2.5, "isochoric_heat_capacity_MJ_per_m3_K": 3.55, "heat_carriers": {"median_free_path_nm": 50, "median_speed_km_per_s": 3.3, "median_lifetime_ps": 11, "percent_of_heat_capacity_that_carries_half_the_heat": 0.64}, "frequency_below_which_heat_is_carried_cm-1": {"50%": 75, "90%": 263}, "percent_of_heat_by_frequency_cm-1": {"0 to 50": 23, "50 to 100": 49, "100 to 150": 12, "150 to 200": 3, "200 to 250": 2, "250 to 300": 3, "300 to 350": 2, "350 to 400": 1, "400 to 450": 2, "over 450": 4}, "percent_of_heat_by_branch": {"1": 29, "2": 34, "3": 18, "4": 2, "5": 1, "6": 1, "7 to 42": 16}, "modes_that_carry_the_most_heat": [{"branch": 3, "at": "q = (1/7, 0, 0)", "equivalent_wavevectors": 4, "frequency_cm-1": 62, "speed_km_per_s": 7.0, "lifetime_ps": 22, "percent_of_heat": 5.8}, {"branch": 1, "at": "q = (1/7, 0, 0)", "equivalent_wavevectors": 4, "frequency_cm-1": 23, "speed_km_per_s": 2.9, "lifetime_ps": 100, "percent_of_heat": 4.5}, {"branch": 1, "at": "q = (1/7, 0, 1/5)", "equivalent_wavevectors": 8, "frequency_cm-1": 35, "speed_km_per_s": 3.2, "lifetime_ps": 52, "percent_of_heat": 4.4}, {"branch": 2, "at": "q = (1/7, 0, 0)", "equivalent_wavevectors": 4, "frequency_cm-1": 29, "speed_km_per_s": 3.5, "lifetime_ps": 62, "percent_of_heat": 4.0}, {"branch": 3, "at": "q = (1/7, 0, 1/5)", "equivalent_wavevectors": 8, "frequency_cm-1": 76, "speed_km_per_s": 6.6, "lifetime_ps": 11, "percent_of_heat": 4.0}, {"branch": 2, "at": "q = (1/7, 1/7, 1/5)", "equivalent_wavevectors": 8, "frequency_cm-1": 58, "speed_km_per_s": 4.0, "lifetime_ps": 26, "percent_of_heat": 3.1}, {"branch": 2, "at": "q = (2/7, 1/7, 1/5)", "equivalent_wavevectors": 16, "frequency_cm-1": 75, "speed_km_per_s": 4.0, "lifetime_ps": 13, "percent_of_heat": 2.6}, {"branch": 1, "at": "q = (0, 0, 1/5)", "equivalent_wavevectors": 2, "frequency_cm-1": 26, "speed_km_per_s": 3.6, "lifetime_ps": 89, "percent_of_heat": 2.4}], "heat_capacity_weighted_anharmonic_linewidth_percent_of_frequency": 3.1, "cubic_forces_at_classical_thermal_displacements_percent_of_harmonic": 23, "four_phonon_percent_of_heat_carrying_phonons_scattering": 10, "tunnelling_percent_of_conductivity": 8}, "structure": {"origin_choice": 2, "cell": {"a": 5.721, "c": 9.265}, "sites": [["Zn", "4a", 0, 0.75, 0.125], ["Mn", "8d", 0, 0, 0.5], ["O", "16h", 0, 0.0237, 0.2546]], "relaxed_in": "r²SCAN+U (U = 1.7 eV on Mn)", "starting_structure": "a measured one from the Crystallography Open Database"}, "ground_state": {"method": "r²SCAN+U", "program": "dft", "energy_above_hull_meV_per_atom": 0, "magnetic_order": "antiferromagnetic"}, "notes_on_the_results": {"notes": ["The forces are those of the antiferromagnetic state that was calculated, at 0 K. Its spins or orbitals then have less symmetry than the crystal, so the fit averages the force constants over their domains, and misses the harmonic forces by 2.3%. Heat that the spins carry is left out, and so is their scattering of phonons. That scattering would lower the lattice's part, above all where the spins are disordered. In our test at 300 K, MnF₂, MnO and MnTe, and NiO and Fe₂O₃ with a U, came out at 0.7 to 1.4 times their measured conductivities, but Cr₂O₃ at 3.4 times.", "The conductivity would be 11% higher without four-phonon scattering, and unchanged in the relaxation-time approximation.", "Our own correction for the longest sound waves, which phono3py's mesh samples poorly, gives 15% of the conductivity.", "Tunnelling isn't calculated again for the mean values without four-phonon scattering, with one isotope of each element and in grains, but is held at 0.68 W/(m K).", "By the fitted force constants, the lowest optical mode at Γ is 129 cm⁻¹, with 71% of its kinetic energy on Mn, 17% on O and 12% on Zn; and the lowest mode of the waves that double the cell, at q = (1/2, 0, 1/2), is 90 cm⁻¹, with 51% of its kinetic energy on Mn, 27% on Zn and 22% on O.", "A separate calculation of its harmonic spectrum, by frozen waves, found no imaginary mode at its own wavevectors.", "The remaining notes are on the crystal's structure and ground state.", "In its magnetic order, a distortion strains the crystal by up to 0.4%, which is averaged out in the structure that is given."]}, "run_times": {"this_property": ["Drawing of randomly displaced supercells: 2 s on 4 vCPUs (Intel Xeon).", "r²SCAN+U single point, 76 runs (spin-polarised): from 18 s (42 atoms, 12 k-points) to 66 s (70 atoms, 16 k-points) on 16 vCPUs (AMD EPYC), summing to 47 min.", "PBEsol+U single point, 4 runs (14 atoms, spin-polarised): from 9 s (32 k-points, light settings) to 17 s (4×4×4 k-mesh) on 4 vCPUs (Intel Xeon), summing to 51 s.", "PBEsol+U single point (14 atoms, 245 k-points, spin-polarised): 6 s on 16 vCPUs (AMD EPYC).", "PBEsol+U search for the lowest filling of the orbitals, 2 runs (14 atoms, 16 k-points, spin-polarised, light settings): 7 to 8 s each on 4 vCPUs (Intel Xeon).", "PBEsol+U relaxation (14 atoms, 4×4×4 k-mesh, spin-polarised, 5 steps): 7 s on 16 vCPUs (AMD EPYC).", "PBEsol+U single point with band energies, 3 runs (14 atoms, 245 k-points, spin-polarised): from 7 s (bands at 45 k-points) to 20 s (bands at 138 k-points) on 16 vCPUs, summing to 39 s.", "PBEsol+U DFPT permittivity and Born charges with their ground state (14 atoms, 144 k-points, 288-point k-mesh for the field's response in a reduced basis, spin-polarised): 1.9 min on 16 vCPUs (AMD EPYC).", "phono3py and FourPhonon, phonon Boltzmann transport with three-phonon scattering and randomly sampled four-phonon processes, after a fit of force constants to given forces (14 atoms, 490 three-phonon q-points): 2.6 min on 16 vCPUs (Intel Xeon).", "Together these used 14 vCPU-hours."]}}